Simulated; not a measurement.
{"formula": "Y5Ir3", "space_group": "P6_3/mcm", "property": "phonon spectrum", "method": {"name": "harmonic phonons by finite displacements in r²SCAN", "program": "Our DFT code for the forces and phonopy 4.13 for the interpolation, with our own scripts for the force constants and sums", "known_error": "In our tests of r²SCAN, 11 of 136 crystals with a measured structure had an imaginary mode, and in 7 crystals whose lowest mode was at 20i to 73i cm⁻¹, VASP's lay within 9 cm⁻¹ of it."}, "notes": ["The force constants are from frozen waves at 4 distinct wavevectors, on a superlattice that is at least 12 Å across. The softest waves were calculated again with more k-points.", "The electrons are smeared by 0.15 eV, which weakens any anomaly that comes from the Fermi surface.", "The zone's boundary is listed only where a wave doubles the cell.", "In a metal an imaginary mode can depend on the functional: in our test on a compound without moments, one of about 70i cm⁻¹ in r²SCAN was a real 75 in PBEsol.", "The k-points can move a metal's low modes far: in our tests a denser mesh raised one by half in one metal, and made a large imaginary one real in another.", "The dispersion's lines are in the reciprocal axes of the conventional cell, and run from Γ up to the wave that doubles the primitive cell. A point with * is interpolated, which is least sure for the lowest branches, and can make a real mode imaginary.", "A negative frequency is an imaginary one.", "The values leave out spin–orbit coupling.", "The remaining notes are on the crystal's structure and ground state.", "A real form can lie above another if it is made at high pressure or temperature. DFT can also misrank two forms, as r²SCAN puts rutile above anatase, and hcp Co above bcc."], "caution": "Some of these results are doubtful; see the notes after them.", "values": {"has_imaginary_modes": true, "most_imaginary_frequency_cm-1": -21, "most_imaginary_at": "Γ", "highest_frequency_cm-1": 234, "optical_frequencies_at_gamma_cm-1": [-21, -21, 33, 55, 55, 58, 63, 63, 73, 76, 76, 77, 79, 80, 80, 95, 95, 96, 96, 98, 99, 99, 112, 112, 116, 116, 124, 124, 124, 134, 138, 138, 138, 141, 141, 141, 153, 156, 156, 181, 181, 197, 197, 223, 232], "frequencies_at_zone_boundary_cm-1": {"M": [-18, 25, 34, 39, 41, 43, 43, 50, 51, 53, 68, 72, 72, 78, 80, 83, 84, 91, 91, 92, 93, 95, 96, 99, 104, 106, 108, 113, 115, 120, 122, 127, 129, 132, 137, 138, 140, 145, 145, 159, 165, 166, 171, 177, 180, 183, 228, 234], "L": [37, 37, 40, 40, 44, 44, 60, 60, 60, 60, 68, 68, 73, 73, 80, 80, 90, 90, 90, 90, 98, 98, 103, 103, 104, 104, 117, 117, 118, 118, 123, 123, 130, 130, 153, 153, 156, 156, 164, 164, 171, 171, 175, 175, 188, 188, 190, 190], "A": [38, 38, 38, 38, 52, 52, 52, 52, 57, 57, 75, 75, 77, 77, 77, 77, 93, 93, 93, 93, 97, 97, 100, 100, 100, 100, 102, 102, 125, 125, 125, 125, 137, 137, 142, 142, 150, 150, 150, 150, 176, 176, 180, 180, 200, 200, 200, 200]}, "dispersion_cm-1": {"(ζ, 0, 0)": {"ζ = 0": [-21, -21, 0, 0, 0, 33, 55, 55, 58, 63, 63, 73, 76, 76, 77, 79, 80, 80, 95, 95, 95, 95, 98, 99, 99, 112, 112, 116, 116, 124, 124, 124, 134, 138, 138, 138, 141, 141, 141, 153, 156, 156, 181, 181, 197, 197, 223, 232], "ζ = 1/4*": [-20, -4, 21, 22, 38, 42, 50, 50, 54, 60, 61, 67, 73, 77, 79, 83, 84, 87, 89, 93, 94, 95, 97, 98, 107, 111, 111, 112, 115, 121, 126, 129, 130, 136, 137, 138, 138, 139, 148, 157, 158, 158, 176, 177, 191, 192, 225, 234], "ζ = 1/2": [-18, 25, 34, 39, 41, 43, 43, 50, 51, 53, 68, 72, 72, 78, 80, 83, 84, 91, 91, 92, 93, 95, 96, 99, 104, 106, 108, 113, 115, 120, 122, 127, 129, 132, 137, 138, 140, 145, 145, 159, 165, 166, 171, 177, 180, 183, 228, 234]}, "(ζ, ζ, 0)": {"ζ = 0": [-21, -21, 0, 0, 0, 33, 55, 55, 58, 63, 63, 73, 76, 76, 77, 79, 80, 80, 95, 95, 95, 95, 98, 99, 99, 112, 112, 116, 116, 124, 124, 124, 134, 138, 138, 138, 141, 141, 141, 153, 156, 156, 181, 181, 197, 197, 223, 232], "ζ = 1/3*": [-19, 31, 31, 39, 39, 49, 49, 50, 51, 52, 60, 60, 81, 81, 82, 88, 88, 90, 91, 91, 97, 97, 99, 99, 102, 102, 103, 108, 117, 117, 124, 124, 126, 136, 136, 136, 142, 148, 154, 154, 165, 165, 173, 173, 177, 183, 232, 232], "ζ = 1/2": [-18, 25, 34, 39, 41, 43, 43, 50, 51, 53, 68, 72, 72, 78, 80, 83, 84, 91, 91, 92, 93, 95, 96, 99, 104, 106, 108, 113, 115, 120, 122, 127, 129, 132, 137, 138, 140, 145, 145, 159, 165, 166, 171, 177, 180, 183, 228, 234]}, "(0, 0, ζ)": {"ζ = 0": [-21, -21, 0, 0, 0, 33, 55, 55, 58, 63, 63, 73, 76, 76, 77, 79, 80, 80, 95, 95, 95, 95, 98, 99, 99, 112, 112, 116, 116, 124, 124, 124, 134, 138, 138, 138, 141, 141, 141, 153, 156, 156, 181, 181, 197, 197, 223, 232], "ζ = 1/4*": [7, 7, 27, 27, 39, 52, 52, 59, 60, 67, 67, 72, 72, 74, 79, 83, 83, 86, 88, 88, 95, 95, 99, 99, 108, 108, 110, 112, 125, 125, 127, 131, 131, 132, 137, 140, 145, 145, 145, 152, 154, 154, 188, 188, 201, 201, 210, 217], "ζ = 1/2": [38, 38, 38, 38, 52, 52, 52, 52, 57, 57, 75, 75, 77, 77, 77, 77, 93, 93, 93, 93, 97, 97, 100, 100, 100, 100, 102, 102, 125, 125, 125, 125, 137, 137, 142, 142, 150, 150, 150, 150, 176, 176, 180, 180, 200, 200, 200, 200]}}, "density_of_states": {"bin_width_cm-1": 20, "percent_of_modes": [1, 5, 12, 11, 18, 13, 12, 11, 7, 6, 2, 2], "percent_imaginary": 1.0}, "mean_frequency_cm-1": null, "zero_point_energy_meV_per_atom": null, "vibrational_entropy_J_per_K_mol_atoms": null, "isochoric_heat_capacity_J_per_K_mol_atoms": null}, "structure": {"cell": {"a": 8.307, "c": 6.257}, "sites": [["Y", "4d", "1/3", "2/3", 0], ["Y", "6g", 0.2625, 0, 0.25], ["Ir", "6g", 0.6117, 0, 0.25]], "relaxed_in": "r²SCAN", "starting_structure": "a calculated one from the Materials Project"}, "ground_state": {"method": "r²SCAN", "program": "our DFT code", "energy_above_hull_meV_per_atom": 49, "magnetic_order": "none"}, "notes_on_the_results": {"notes": ["There are imaginary modes at 2 of the 4 wavevectors that were calculated. The lowest calculated mode is 21i cm⁻¹ at Γ. It has 68% of its kinetic energy on Ir and 32% on Y, and moves the atoms mostly along c. Ir moves furthest. So the crystal, as calculated, would probably distort at 0 K, unless zero-point motion prevents it. Heat can make such a structure stable, which harmonic phonons can't show.", "The sums over the modes don't count as values, since they need every mode to be real. With every imaginary mode, which is 1.0% of all, taken as a real one of the same size, the sums over the zone give a mean frequency of 108 cm⁻¹, a zero-point energy of 20.1 meV per atom, and at 298 K an entropy of 44.8 and a heat capacity of 24.3 J/(K·mol of atoms).", "The remaining notes are on the crystal's structure and ground state.", "The crystal lies 49 meV per atom above another structure of this formula, one from the Materials Project in space group P4/ncc."]}, "run_times": {"this_property": ["Our DFT code, r²SCAN single point (16 atoms, 288 k-points): 54 s on 4 vCPUs (Intel Xeon).", "Our DFT code, r²SCAN single point, 39 runs: from 28 s (16 atoms, 768 k-points) to 16 min (32 atoms, 384 k-points) on 16 vCPUs, summing to 3.1 h.", "phonopy, phonon spectrum and thermal properties from given force constants (16 atoms): 1 s on 4 vCPUs (AMD EPYC).", "phonopy, phonon density of states from given force constants (16 atoms): 1 s on 4 vCPUs (AMD EPYC).", "phonopy, phonon dispersion from given force constants (16 atoms): 1 s on 4 vCPUs (AMD EPYC).", "Together these used 49 vCPU-hours."]}}